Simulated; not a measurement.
{"material": "Pt₃Sn(111) on SrSnO₃(001) (orthorhombic perovskite structure)", "family": "metal films on oxides and halides", "design": {"metal": "Pt3Sn(111)", "substrate": "SrSnO3(001)"}, "interface": "Pt₃Sn(111) on SrSnO₃(001) (orthorhombic perovskite structure)", "metal_structure": "L1₂", "model": "A clean film on a clean face, at 0 K. It is strained to a common cell with at least six of its atoms to a layer, and never to a smaller one or a multiple of that, even where the two lattices match, so it usually meets the face at many different sites. The work of adhesion is the work to part them, or twice the metal's surface energy if that is less. The contact angle follows from it by the Young–Dupré equation.", "method": "r²SCAN+rVV10 with PAW at 450 eV, in the DFT code. The learned potential PET-MAD searched for the face's reconstruction and the film's placing, and DFT relaxed the lowest that it found, with the ceramic's lower half held and the film's outer layers rigid. There is no dipole correction. Each material's crystal and surface energy, and an insulator's band edges, were calculated once beforehand, and aren't among this design's timed runs.", "check_against_measurements": {"summary": "The work of adhesion was compared with published wetting, mostly read at second hand (Harding 1970, Ogino 1973, Li 1992, Gladkikh 2015, and others). Nearly all is of liquid drops, whose works were divided by 0.78, the median ratio of the liquids' measured tensions to the calculated surface energies. On 46 pairs, changes were 0.73 J/m² off, against 0.84 for predicting none, but changes of substrate alone were no better than predicting none, and Fe, Co and Ni on silica came out about 1 J/m² too low. So the least change is supported only for a change of metal. A single contact angle, fitted to all pairs, does better, at 0.60. Pairs that reacted in the laboratory were left out, though some are allowed here, such as Ti on MgO. The angle was not scored, and the height and the barrier are unchecked. Three pairs that were found later, on Y₂O₃ and BaTiO₃, were missed by 0.4 to 0.6 J/m², and leave those figures nearly as they are. Only 16 of the listed crystals were compared, so the rest are unchecked, as are films of Sb, Bi and compounds.", "properties": {"work of adhesion": {"bar": "missed, with an error in a change of 0.73 J/m² where at most 0.45 was allowed, and 73% of signs right where 80% were needed", "least_change_taken_as_resolved": "0.8 J/m²"}}, "failed": {"a work of adhesion's change between two substrates": "an error in a change of 0.68 J/m², against a bar of 0.45 and 0.60 for predicting no change"}}, "warnings": ["A barrier below about 1 eV may be no barrier at all, since r²SCAN's Fermi level stops near its own conduction edge, which lies up to 0.8 eV below HSE06's.", "The film is perfectly ordered, and none of its elements is let gather at a face. Its contact angle is only formal."], "caution": "Some of these results are doubtful; see the notes after them.", "work_of_adhesion_J_per_m2": 1.43, "work_to_part_J_per_m2": 1.43, "work_to_part_before_sides_relax_J_per_m2": 2.28, "work_to_part_by_PET_MAD_J_per_m2": 0.99, "given_back_as_sides_relax_J_per_m2": {"film": 0.27, "ceramic": 0.58}, "contact_angle_degrees": 99, "metal_surface_energy_J_per_m2": 1.71, "ceramic_surface_energy_mean_of_both_faces_J_per_m2": 1.62, "first_layer_above_highest_ceramic_atom_angstrom": 1.89, "first_layer_to_nearest_ceramic_atom": {"Pt–O": {"least_angstrom": 2.03, "mean_angstrom": 2.93, "film_atoms": 15, "film_atoms_near_the_least": 3, "near_means_within_angstrom": 0.35}, "Pt–Sr": {"least_angstrom": 3.21, "mean_angstrom": 3.59, "film_atoms": 15, "film_atoms_near_the_least": 6, "near_means_within_angstrom": 0.35}, "Pt–Sn": {"least_angstrom": 2.81, "mean_angstrom": 3.48, "film_atoms": 15, "film_atoms_near_the_least": 5, "near_means_within_angstrom": 0.35}, "Sn–O": {"least_angstrom": 2.01, "mean_angstrom": 2.33, "film_atoms": 5, "film_atoms_near_the_least": 4, "near_means_within_angstrom": 0.35}, "Sn–Sr": {"least_angstrom": 3.34, "mean_angstrom": 3.64, "film_atoms": 5, "film_atoms_near_the_least": 3, "near_means_within_angstrom": 0.35}, "Sn–Sn": {"least_angstrom": 3.23, "mean_angstrom": 3.4, "film_atoms": 5, "film_atoms_near_the_least": 4, "near_means_within_angstrom": 0.35}}, "in_the_top_angstrom_of_a_cell_of_the_bare_face": "3 O and 2 Sr", "area_angstrom2": 138.3, "film_principal_strains": [0.0575, -0.0609], "angle_as_laid_between_film_shortest_in_plane_bond_and_face_shortest_repeat_degrees": 0.0, "k_mesh": [5, 1, 1], "electron_barrier_with_HSE06_edges_eV": 0.94, "ceramic_HSE06_gap_on_its_mesh_eV": 3.64, "barrier_range_over_the_middle_atoms_eV": 0.41, "barrier_definition": "The bulk's HSE06 conduction edge, lined up on the electrostatic potential at the slab's middle atoms, less the slab's r²SCAN+rVV10 Fermi level. The range is the span of those atoms' line-ups. That span is between single sites of a thin, relaxed slab, and isn't the mean's error. In 173 test designs the innermost atoms alone moved the mean by at most about 0.25 eV.", "bulk_HSE06_and_r2SCAN_edges_seconds_on_16_CPUs": 79, "crystals": ["SrSnO₃ is indexed in Pnma, with a = 5.713 Å, b = 8.066 Å, c = 5.703 Å, as DFT relaxed it. It started from the Crystallography Open Database's entry 9014162, which PET-MAD relaxed first.", "Pt₃Sn is indexed in Pm-3m, with a = 4.010 Å, as DFT relaxed it. It started from the Crystallography Open Database's entry 1523555, which PET-MAD relaxed first."], "structure_relaxed_by_PET_MAD": {"cell_angstrom": [[5.713, 0.0, 0.0], [0.0, 24.199, 0.0], [0.0, 0.0, 30.591]], "elements": ["O", "O", "O", "O", "O", "O", "O", "O", "O", "Sr", "Sr", "Sr", "Sn", "Sn", "Sn", "Sn", "Sn", "Sn", "Sr", "Sr", "Sr", "O", "O", "O", "O", "O", "O", "O", "O", "O", "O", "O", "O", "O", "O", "O", "O", "O", "O", "Sr", "Sr", "Sr", "Sn", "Sn", "Sn", "Sn", "Sn", "Sn", "Sr", "Sr", "Sr", "O", "O", "O", "O", "O", "O", "O", "O", "O", "O", "O", "O", "O", "O", "O", "O", "O", "O", "Sr", "Sr", "Sr", "Sn", "Sn", "Sn", "Sn", "Sn", "Sn", "Sr", "Sr", "Sr", "O", "O", "O", "O", "O", "O", "O", "O", "O", "O", "O", "O", "O", "O", "O", "O", "O", "O", "Sr", "Sr", "Sr", "Sn", "Sn", "Sn", "Sn", "Sn", "Sn", "Sr", "Sr", "Sr", "O", "O", "O", "O", "O", "O", "O", "O", "O", "Pt", "Pt", "Pt", "Pt", "Pt", "Pt", "Pt", "Pt", "Pt", "Pt", "Pt", "Pt", "Pt", "Pt", "Pt", "Sn", "Sn", "Sn", "Sn", "Sn", "Pt", "Pt", "Pt", "Pt", "Pt", "Pt", "Pt", "Pt", "Pt", "Pt", "Pt", "Pt", "Pt", "Pt", "Pt", "Sn", "Sn", "Sn", "Sn", "Sn", "Pt", "Pt", "Pt", "Pt", "Pt", "Pt", "Pt", "Pt", "Pt", "Pt", "Pt", "Pt", "Pt", "Pt", "Pt", "Sn", "Sn", "Sn", "Sn", "Sn", "Pt", "Pt", "Pt", "Pt", "Pt", "Pt", "Pt", "Pt", "Pt", "Pt", "Pt", "Pt", "Pt", "Pt", "Pt", "Sn", "Sn", "Sn", "Sn", "Sn"], "positions_angstrom": [[4.584, 3.951, 5.5], [4.584, 12.017, 5.5], [4.584, 20.084, 5.5], [4.584, 0.073, 5.5], [4.584, 8.139, 5.5], [4.584, 16.206, 5.5], [2.585, 6.045, 6.09], [2.585, 14.111, 6.09], [2.585, 22.177, 6.09], [0.027, 2.012, 6.402], [0.027, 10.078, 6.402], [0.027, 18.145, 6.402], [2.982, 24.145, 6.592], [2.982, 8.012, 6.592], [2.982, 16.078, 6.592], [2.982, 4.078, 6.592], [2.982, 12.145, 6.592], [2.982, 20.211, 6.592], [5.703, 6.045, 6.175], [5.703, 14.112, 6.175], [5.703, 22.178, 6.175], [2.601, 2.013, 6.692], [2.601, 10.079, 6.692], [2.601, 18.145, 6.692], [1.198, 4.247, 7.628], [1.198, 12.313, 7.628], [1.198, 20.38, 7.628], [1.197, 7.845, 7.628], [1.197, 15.911, 7.628], [1.197, 23.977, 7.628], [3.991, 4.28, 8.316], [3.991, 12.346, 8.316], [3.991, 20.412, 8.316], [3.99, 7.815, 8.317], [3.99, 15.881, 8.317], [3.99, 23.948, 8.317], [5.606, 2.014, 8.949], [5.606, 10.08, 8.949], [5.606, 18.147, 8.949], [2.68, 6.046, 9.419], [2.68, 14.113, 9.419], [2.68, 22.179, 9.419], [0.018, 0.004, 9.339], [0.018, 8.07, 9.339], [0.018, 16.136, 9.339], [0.018, 4.025, 9.338], [0.018, 12.091, 9.338], [0.018, 20.158, 9.338], [2.989, 2.015, 9.396], [2.989, 10.081, 9.396], [2.989, 18.147, 9.396], [0.127, 6.048, 9.71], [0.127, 14.114, 9.71], [0.127, 22.18, 9.71], [1.616, 3.747, 10.606], [1.616, 11.813, 10.606], [1.616, 19.88, 10.606], [1.616, 0.286, 10.606], [1.616, 8.352, 10.606], [1.616, 16.419, 10.606], [4.517, 3.778, 11.033], [4.498, 11.846, 11.046], [4.518, 19.918, 11.04], [4.52, 0.233, 11.038], [4.527, 8.34, 11.044], [4.506, 16.383, 11.025], [2.973, 6.044, 11.916], [2.94, 14.113, 11.922], [2.951, 22.175, 11.885], [0.168, 2.006, 12.158], [0.154, 10.113, 12.205], [0.179, 18.15, 12.124], [2.873, -0.026, 12.235], [2.894, 8.07, 12.222], [2.87, 16.139, 12.24], [2.873, 4.018, 12.244], [2.85, 12.097, 12.264], [2.882, 20.179, 12.249], [5.589, 5.972, 12.222], [5.567, 14.117, 12.207], [5.597, 22.177, 12.236], [2.793, 1.988, 12.531], [2.782, 10.085, 12.636], [2.787, 18.164, 12.563], [1.239, 4.278, 13.478], [1.151, 12.369, 13.454], [1.281, 20.495, 13.531], [1.218, 7.797, 13.357], [1.218, 15.83, 13.442], [1.254, 23.884, 13.513], [4.11, 4.212, 13.912], [4.086, 12.373, 13.952], [4.163, 20.471, 13.935], [4.063, 7.826, 13.967], [4.123, 15.905, 13.899], [4.14, 23.889, 13.919], [5.633, 1.982, 14.634], [5.59, 10.043, 14.837], [5.657, 18.19, 14.586], [2.769, 5.943, 15.1], [2.729, 14.191, 15.034], [2.74, 22.185, 15.078], [0.029, 24.231, 15.189], [0.11, 8.005, 14.998], [0.052, 16.237, 15.109], [0.037, 3.958, 15.176], [-0.011, 12.118, 15.184], [0.075, 20.118, 15.198], [3.05, 1.93, 14.931], [2.986, 10.049, 15.105], [3.102, 18.257, 14.971], [5.704, 6.007, 15.425], [5.769, 14.245, 15.662], [5.818, 22.164, 15.71], [1.88, 3.729, 16.103], [1.848, 12.024, 16.015], [1.892, 19.99, 16.138], [1.86, 0.152, 16.098], [1.815, 8.075, 16.12], [1.92, 16.441, 15.999], [6.181, 10.056, 18.284], [9.344, 5.381, 18.244], [7.392, 24.589, 18.111], [10.49, 19.715, 17.922], [5.999, 14.501, 17.931], [10.351, 12.221, 17.77], [7.612, 7.642, 18.151], [4.862, 27.195, 17.717], [8.862, 22.177, 18.276], [4.773, 16.984, 17.661], [9.047, 9.973, 18.306], [6.397, 5.211, 18.27], [10.342, 24.534, 17.796], [7.729, 19.629, 18.146], [3.219, 14.724, 18.267], [7.593, 12.351, 18.014], [10.538, 7.706, 18.095], [7.916, 27.196, 18.028], [5.951, 22.14, 17.919], [7.413, 16.988, 17.95], [8.592, 11.764, 20.466], [6.286, 6.845, 20.492], [9.843, 26.127, 20.324], [7.513, 21.32, 20.517], [5.252, 16.547, 20.42], [6.928, 14.117, 20.417], [10.433, 9.227, 20.558], [8.111, 4.374, 20.494], [5.8, 23.741, 20.41], [9.14, 18.902, 20.384], [5.735, 11.709, 20.467], [9.125, 6.881, 20.492], [6.972, 26.145, 20.426], [10.388, 21.299, 20.454], [8.136, 16.484, 20.465], [9.945, 14.053, 20.52], [7.561, 9.245, 20.49], [5.221, 4.33, 20.459], [8.668, 23.773, 20.436], [6.214, 18.994, 20.366], [5.522, 13.261, 22.776], [8.95, 8.421, 22.776], [6.664, 27.78, 22.776], [10.092, 22.94, 22.776], [7.807, 18.101, 22.776], [7.236, 10.841, 22.776], [10.664, 6.001, 22.776], [8.378, 25.36, 22.776], [6.093, 20.52, 22.776], [9.521, 15.681, 22.776], [8.378, 13.261, 22.776], [6.093, 8.421, 22.776], [9.521, 27.78, 22.776], [7.236, 22.94, 22.776], [10.664, 18.101, 22.776], [10.092, 10.841, 22.776], [7.807, 6.001, 22.776], [5.522, 25.36, 22.776], [8.95, 20.52, 22.776], [6.664, 15.681, 22.776], [5.902, 10.034, 25.091], [9.33, 5.195, 25.091], [7.045, 24.554, 25.091], [10.473, 19.714, 25.091], [8.188, 14.874, 25.091], [9.902, 12.454, 25.091], [7.616, 7.614, 25.091], [5.331, 26.974, 25.091], [8.759, 22.134, 25.091], [6.474, 17.294, 25.091], [8.759, 10.034, 25.091], [6.474, 5.195, 25.091], [9.902, 24.554, 25.091], [7.616, 19.714, 25.091], [5.331, 14.874, 25.091], [7.045, 12.454, 25.091], [10.473, 7.614, 25.091], [8.188, 26.974, 25.091], [5.902, 22.134, 25.091], [9.33, 17.294, 25.091]]}, "structure_relaxed_by_DFT": {"cell_angstrom": [[5.713, 0.0, 0.0], [0.0, 24.199, 0.0], [0.0, 0.0, 30.591]], "elements": ["O", "O", "O", "O", "O", "O", "O", "O", "O", "Sr", "Sr", "Sr", "Sn", "Sn", "Sn", "Sn", "Sn", "Sn", "Sr", "Sr", "Sr", "O", "O", "O", "O", "O", "O", "O", "O", "O", "O", "O", "O", "O", "O", "O", "O", "O", "O", "Sr", "Sr", "Sr", "Sn", "Sn", "Sn", "Sn", "Sn", "Sn", "Sr", "Sr", "Sr", "O", "O", "O", "O", "O", "O", "O", "O", "O", "O", "O", "O", "O", "O", "O", "O", "O", "O", "Sr", "Sr", "Sr", "Sn", "Sn", "Sn", "Sn", "Sn", "Sn", "Sr", "Sr", "Sr", "O", "O", "O", "O", "O", "O", "O", "O", "O", "O", "O", "O", "O", "O", "O", "O", "O", "O", "Sr", "Sr", "Sr", "Sn", "Sn", "Sn", "Sn", "Sn", "Sn", "Sr", "Sr", "Sr", "O", "O", "O", "O", "O", "O", "O", "O", "O", "Pt", "Pt", "Pt", "Pt", "Pt", "Pt", "Pt", "Pt", "Pt", "Pt", "Pt", "Pt", "Pt", "Pt", "Pt", "Sn", "Sn", "Sn", "Sn", "Sn", "Pt", "Pt", "Pt", "Pt", "Pt", "Pt", "Pt", "Pt", "Pt", "Pt", "Pt", "Pt", "Pt", "Pt", "Pt", "Sn", "Sn", "Sn", "Sn", "Sn", "Pt", "Pt", "Pt", "Pt", "Pt", "Pt", "Pt", "Pt", "Pt", "Pt", "Pt", "Pt", "Pt", "Pt", "Pt", "Sn", "Sn", "Sn", "Sn", "Sn", "Pt", "Pt", "Pt", "Pt", "Pt", "Pt", "Pt", "Pt", "Pt", "Pt", "Pt", "Pt", "Pt", "Pt", "Pt", "Sn", "Sn", "Sn", "Sn", "Sn"], "positions_angstrom": [[4.584, 3.951, 5.5], [4.584, 12.017, 5.5], [4.584, 20.084, 5.5], [4.584, 0.073, 5.5], [4.584, 8.139, 5.5], [4.584, 16.206, 5.5], [2.585, 6.045, 6.09], [2.585, 14.111, 6.09], [2.585, 22.177, 6.09], [0.027, 2.012, 6.402], [0.027, 10.078, 6.402], [0.027, 18.145, 6.402], [2.982, 24.145, 6.592], [2.982, 8.012, 6.592], [2.982, 16.078, 6.592], [2.982, 4.078, 6.592], [2.982, 12.145, 6.592], [2.982, 20.211, 6.592], [5.703, 6.045, 6.175], [5.703, 14.112, 6.175], [5.703, 22.178, 6.175], [2.601, 2.013, 6.692], [2.601, 10.079, 6.692], [2.601, 18.145, 6.692], [1.198, 4.247, 7.628], [1.198, 12.313, 7.628], [1.198, 20.38, 7.628], [1.197, 7.845, 7.628], [1.197, 15.911, 7.628], [1.197, 23.977, 7.628], [3.991, 4.28, 8.316], [3.991, 12.346, 8.316], [3.991, 20.412, 8.316], [3.99, 7.815, 8.317], [3.99, 15.881, 8.317], [3.99, 23.948, 8.317], [5.606, 2.014, 8.949], [5.606, 10.08, 8.949], [5.606, 18.147, 8.949], [2.68, 6.046, 9.419], [2.68, 14.113, 9.419], [2.68, 22.179, 9.419], [0.018, 0.004, 9.339], [0.018, 8.07, 9.339], [0.018, 16.136, 9.339], [0.018, 4.025, 9.338], [0.018, 12.091, 9.338], [0.018, 20.158, 9.338], [2.989, 2.015, 9.396], [2.989, 10.081, 9.396], [2.989, 18.147, 9.396], [0.127, 6.048, 9.71], [0.127, 14.114, 9.71], [0.127, 22.18, 9.71], [1.616, 3.747, 10.606], [1.616, 11.813, 10.606], [1.616, 19.88, 10.606], [1.616, 0.286, 10.606], [1.616, 8.352, 10.606], [1.616, 16.419, 10.606], [4.51, 3.786, 11.014], [4.489, 11.844, 11.019], [4.51, 19.924, 11.02], [4.514, 0.234, 11.018], [4.52, 8.344, 11.026], [4.502, 16.39, 11.002], [2.963, 6.051, 11.913], [2.943, 14.121, 11.905], [2.944, 22.177, 11.862], [0.167, 2.011, 12.163], [0.145, 10.122, 12.226], [0.178, 18.159, 12.126], [2.872, -0.027, 12.228], [2.896, 8.077, 12.221], [2.874, 16.147, 12.224], [2.877, 4.021, 12.24], [2.85, 12.104, 12.251], [2.879, 20.188, 12.243], [5.593, 5.983, 12.266], [5.564, 14.126, 12.225], [5.593, 22.177, 12.254], [2.814, 1.989, 12.499], [2.799, 10.09, 12.606], [2.802, 18.171, 12.521], [1.241, 4.254, 13.447], [1.15, 12.36, 13.403], [1.27, 20.474, 13.503], [1.23, 7.835, 13.368], [1.222, 15.861, 13.398], [1.251, 23.901, 13.476], [4.126, 4.226, 13.887], [4.097, 12.386, 13.903], [4.154, 20.483, 13.904], [4.086, 7.835, 13.938], [4.129, 15.916, 13.864], [4.135, 23.878, 13.887], [5.623, 1.984, 14.612], [5.596, 10.067, 14.838], [5.645, 18.185, 14.561], [2.756, 5.956, 15.064], [2.71, 14.206, 14.97], [2.725, 22.189, 15.086], [0.014, 24.242, 15.18], [0.116, 8.029, 15.024], [0.057, 16.24, 15.095], [0.045, 3.952, 15.192], [-0.012, 12.15, 15.175], [0.051, 20.106, 15.208], [3.048, 1.927, 14.901], [2.984, 10.055, 15.077], [3.096, 18.266, 14.93], [5.764, 6.017, 15.351], [5.811, 14.252, 15.564], [5.828, 22.174, 15.668], [1.925, 3.735, 16.03], [1.878, 12.05, 15.922], [1.891, 19.981, 16.087], [1.846, 0.173, 16.05], [1.849, 8.101, 16.117], [1.923, 16.462, 15.941], [6.208, 10.073, 18.24], [9.38, 5.349, 18.188], [7.322, 24.626, 18.062], [10.464, 19.716, 17.873], [6.086, 14.568, 17.942], [10.426, 12.274, 17.799], [7.641, 7.653, 18.156], [4.938, 27.177, 17.717], [8.804, 22.173, 18.271], [4.823, 17.012, 17.645], [9.078, 10.01, 18.284], [6.43, 5.228, 18.23], [10.274, 24.53, 17.777], [7.74, 19.632, 18.087], [3.31, 14.7, 18.146], [7.642, 12.361, 17.911], [10.544, 7.702, 18.076], [7.944, 27.203, 17.952], [5.908, 22.157, 17.869], [7.529, 16.993, 17.899], [8.566, 11.782, 20.41], [6.352, 6.796, 20.457], [9.858, 26.099, 20.329], [7.525, 21.293, 20.497], [5.355, 16.543, 20.396], [6.911, 14.095, 20.419], [10.486, 9.186, 20.507], [8.151, 4.332, 20.459], [5.777, 23.725, 20.367], [9.136, 18.876, 20.337], [5.714, 11.693, 20.448], [9.164, 6.851, 20.44], [6.984, 26.12, 20.39], [10.404, 21.279, 20.391], [8.23, 16.422, 20.4], [9.913, 14.073, 20.484], [7.579, 9.245, 20.466], [5.253, 4.296, 20.414], [8.626, 23.77, 20.398], [6.213, 18.995, 20.273], [5.546, 13.235, 22.735], [8.974, 8.396, 22.735], [6.688, 27.754, 22.735], [10.116, 22.915, 22.735], [7.831, 18.075, 22.735], [7.26, 10.815, 22.735], [10.688, 5.976, 22.735], [8.402, 25.334, 22.735], [6.117, 20.495, 22.735], [9.545, 15.655, 22.735], [8.402, 13.235, 22.735], [6.117, 8.396, 22.735], [9.545, 27.754, 22.735], [7.26, 22.915, 22.735], [10.688, 18.075, 22.735], [10.116, 10.815, 22.735], [7.831, 5.976, 22.735], [5.546, 25.334, 22.735], [8.974, 20.495, 22.735], [6.688, 15.655, 22.735], [5.926, 10.009, 25.05], [9.354, 5.169, 25.05], [7.069, 24.528, 25.05], [10.497, 19.688, 25.05], [8.212, 14.848, 25.05], [9.926, 12.429, 25.05], [7.64, 7.589, 25.05], [5.355, 26.948, 25.05], [8.783, 22.108, 25.05], [6.498, 17.268, 25.05], [8.783, 10.009, 25.05], [6.498, 5.169, 25.05], [9.926, 24.528, 25.05], [7.64, 19.688, 25.05], [5.355, 14.848, 25.05], [7.069, 12.429, 25.05], [10.497, 7.589, 25.05], [8.212, 26.948, 25.05], [5.926, 22.108, 25.05], [9.354, 17.268, 25.05]]}, "notes_on_the_results": {"warnings": ["The first layer's atoms have moved sideways against one another by 0.9 Å in rms, so that layer has turned or rearranged under the rest of the film, and the results are for that structure. In PET-MAD this placing takes 0.99 J/m² to part, against a median of 0.96 for all 16."]}, "run_times": ["search of a film's placings with PET-MAD (200 atoms): 240 s on 16 vCPUs (AMD EPYC).", "r²SCAN+rVV10 relaxation of a slab, 5 runs (80 to 200 atoms): 194 to 1,694 s each on 16 vCPUs (AMD EPYC, Intel Xeon).", "r²SCAN+rVV10 levels of a slab (200 atoms): 180 s on 16 vCPUs (AMD EPYC)."]}